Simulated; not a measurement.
{"formula": "La3AlS6", "space_group": "Cmc2_1", "property": "effective masses", "method": {"name": "r²SCAN+rVV10 without spin–orbit coupling or phonons, as the bare bands' conductivity masses, averaged over each edge's carriers at 300 K", "program": "The DFT code and BoltzTraP2 26.3.1", "known_error": "In our tests against HSE06 with spin–orbit coupling, r²SCAN's mean masses were 8% off for the electrons of 12 semiconductors and 13% off for the holes of nine, which were mostly too light."}, "notes": ["A carrier's mass is the harmonic mean over directions.", "The distance to the next band is the least at one k-point, among the states within 0.1 eV of the edge.", "Coordinates of k are in the reciprocal axes of the conventional cell.", "The remaining notes are on the crystal's structure and ground state.", "The gap in r²SCAN+rVV10 is typically 20 to 30% too narrow, by our tests."], "structure": {"cell": {"a": 11.137, "b": 13.865, "c": 6.699}, "sites": [["La", "4a", 0, 0.1043, 0], ["La", "8b", 0.1857, 0.3983, 0.07], ["Al", "4a", 0, 0.3037, 0.6166], ["S", "4a", 0, 0.2841, 0.2827], ["S", "4a", 0, 0.4567, 0.744], ["S", "8b", 0.1596, 0.2391, 0.7747], ["S", "8b", 0.1606, 0.0219, 0.2862]], "relaxed_in": "r²SCAN+rVV10", "starting_structure": "a calculated one from the Open Quantum Materials Database"}, "values": {"electron_mass_mₑ": 1.1, "electron_masses_by_direction_mₑ": {"along a": 0.54, "along b": 2.0, "along c": 3.7}, "electron_density_of_states_mass_mₑ": 1.8, "effective_density_of_conduction_states_at_300_K_per_cm3": 6e+19, "conduction_bottom_at": "zone-boundary point k = (0, 1, 0)", "distance_to_the_next_conduction_band_eV": 0.45, "hole_mass_mₑ": 1.3, "hole_masses_by_direction_mₑ": {"along c": 0.51, "along b": 4.5, "along a": 5.5}, "hole_density_of_states_mass_mₑ": 2.0, "effective_density_of_valence_states_at_300_K_per_cm3": 7e+19, "valence_top_at": "zone-boundary point k = (0, 1, 0)", "distance_to_the_next_valence_band_eV": 0.13}, "ground_state": {"method": "r²SCAN+rVV10", "program": "dft", "energy_above_hull_meV_per_atom": 18, "magnetic_order": "none"}, "run_times": {"this_property": ["r²SCAN+rVV10 single point with band energies, 6 runs (20 atoms, 16 k-points): from 15 s (bands at 24 k-points) to 90 s (bands at 320 k-points) on 16 vCPUs (AMD EPYC), summing to 5.5 min.", "BoltzTraP2, band interpolation and Boltzmann transport (20 atoms, 7 bands, 429 irreducible k-points): 10 s on 4 vCPUs (AMD EPYC).", "Together these used 88 vCPU-minutes."]}}